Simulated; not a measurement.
{"formula": "Co2RuAl3", "space_group": "P4/mmm", "property": "magnetic ground state among collinear orders", "method": {"name": "r²SCAN", "program": "dft", "known_error": "On metals of V to Ni other than oxides and halides in our tests, it told rightly whether a magnet has a net moment or is an antiferromagnet in 82 of 96, made strong magnets' net moments 14% too large on average, and gave moments to 13 of 22 that have no magnetic order. Its competing phases and elements may have used any of our builds. Put on one zero, their energies agreed within 0.13 meV per atom in nine of ten, but about one magnetic run in fifty ended in another state."}, "notes": ["The moments are spins alone, and a site's is that within a sphere whose radius is about 0.4 of its atom's shortest bond.", "r²SCAN puts the magnetic metals Cr, Fe and Co too low in energy beside many of their compounds, so one that has been made can seem unstable, most of all where that element is among its competing phases.", "Plain r²SCAN's moments in the antiferromagnetic metals that we tested were about right where the measured ones are large, but 1 to 2 μB too high where those are about 2 μB or less. Plain r²SCAN also gives moments, small or large, to many metals that have no magnetic order."], "caution": "Some of these results are doubtful; see the notes after them.", "structure": {"cell": {"a": 2.901, "c": 8.615}, "sites": [["Co", "2g", 0, 0, 0.3399], ["Ru", "1a", 0, 0, 0], ["Al", "1d", 0.5, 0.5, 0.5], ["Al", "2h", 0.5, 0.5, 0.1745]], "relaxed_in": "r²SCAN", "starting_structure": "a calculated one from the Alexandria database"}, "values": {"magnetic_order": "antiferromagnetic", "kind_of_order_is_decided_in_this_method": true, "net_moment_μB_per_formula_unit": 0.0, "site_moments_μB": {"Co": [0.63, -0.63], "Ru": [0.05, -0.05]}, "list_of_orders": [{"order": "spins opposed in all of the Co–Co pairs at 2.77 Å, half at 2.89 Å and all at 5.86 Å", "energy_meV_per_magnetic_atom": -9.8}, {"order": "the ground state's order (spins opposed in all of the Co–Co pairs at 2.77 Å, half at 2.89 Å and none at 5.86 Å)", "energy_meV_per_magnetic_atom": -9.6}, {"order": "spins opposed in none of the Co–Co pairs at 2.77 Å, half at 2.89 Å and all at 5.86 Å (0.5 μB on Co)", "energy_meV_per_magnetic_atom": -4.3}, {"order": "spins opposed in none of the Co–Co pairs at 2.77 Å, half at 2.89 Å and none at 5.86 Å (0.3 μB on Co)", "energy_meV_per_magnetic_atom": -3.4}, {"order": "no moments", "energy_meV_per_magnetic_atom": 0}]}, "ground_state": {"method": "r²SCAN", "program": "dft", "energy_above_hull_meV_per_atom": 20}, "notes_on_the_results": {"notes": ["By their coarse meshes of k-points, the list's energies can be several meV off.", "Spins are opposed in all of the Co–Co pairs at 2.76 Å and in half at 2.90 Å. DFT often gives a metal weak moments that the real one lacks, so this one's may not be real.", "This is the lowest state found from 14 collinear starts. The list's distances and energies, per Co, are from rougher runs with fewer k-points, on the structure relaxed from parallel spins. With the two compared states relaxed and with the full k-points, this state lies 15.8 meV per Co below the state without moments. The order that is lowest in the list has no final run to set against this one, so the pattern of the opposed spins is in doubt. The list leaves out further states, from −2.3 up.", "In its magnetic order, a distortion strains the crystal by up to 0.8%, which is averaged out in the structure that is given."]}}